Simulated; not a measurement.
{"formula": "YbYGe2O7", "space_group": "C2", "property": "magnetic ground state among collinear orders", "method": {"name": "r²SCAN", "program": "dft", "known_error": "On compounds of Ce, Yb and the actinides in our tests, it told rightly whether a magnet has a net moment or is an antiferromagnet in 29 of 41, and gave moments to 30 of 43 that have no magnetic order. Its competing phases and elements may have used any of our builds. Put on one zero, their energies agreed within 0.13 meV per atom in nine of ten, but about one magnetic run in fifty ended in another state."}, "notes": ["The moments are spins alone, and a site's is that within a sphere whose radius is about 0.4 of its atom's shortest bond.", "The values with spin–orbit coupling rest on a further run, with no atom moved and the spins started along c. All the others leave it out.", "r²SCAN binds trivalent Yb too weakly, by about 0.6 eV for each Yb atom beyond its usual error, and divalent YbCl₂ by 0.4, in our tests against measurement. It also puts Yb's filled 4f levels too high, which narrows the gap of a compound of divalent Yb or closes it.", "Beside the open 4f shell of trivalent Ce, Eu or Yb, the gap in r²SCAN usually opens at the 4f levels, and was 4 to 8 times too narrow in our tests on five oxides.", "With spin–orbit coupling a gap in r²SCAN is usually too narrow, so it needn't be nearer the real one than the gap without."], "caution": "Some of these results are doubtful; see the notes after them.", "values": {"magnetic_order": "ferromagnetic", "kind_of_order_is_decided_in_this_method": false, "net_moment_μB_per_formula_unit": 1.0, "magnetisation_T": 0.076, "site_moments_μB": {"Yb": 0.95}, "with_spin_orbit": {"sizes_of_spin_moments_μB": {"Yb": 0.88}, "net_spin_moment_μB_per_formula_unit": 0.92}, "without_it_on_the_same_k_points": {"sizes_of_spin_moments_μB": {"Yb": 0.95}, "net_spin_moment_μB_per_formula_unit": 1.0}}, "structure": {"cell": {"a": 6.953, "b": 9.098, "c": 4.928, "beta": 102.14}, "sites": [["Yb", "2a", 0, 0, 0], ["Y", "2a", 0, 0.613, 0], ["Ge", "4c", 0.2269, 0.3131, 0.4095], ["O", "2b", 0, 0.3474, 0.5], ["O", "4c", 0.1031, 0.8072, 0.2749], ["O", "4c", 0.2287, 0.1534, 0.2133], ["O", "4c", 0.2483, 0.4698, 0.2108]], "relaxed_in": "r²SCAN", "starting_structure": "a calculated one from the Alexandria database"}, "ground_state": {"method": "r²SCAN", "program": "dft", "energy_above_hull_meV_per_atom": 36}, "notes_on_the_results": {"notes": ["The lowest orders that were compared lie within 1 meV per magnetic atom of each other, so in this method the crystal would order only below about 10 K, if at all, unless other pairs of spins couple more strongly.", "The magnetic order is undecided, since the lowest states are too close to rank with confidence. One of them has opposed spins and no net moment, and the values are for another.", "This is the lowest state found from seven collinear starts. With the full k-points, and relaxed only where that promised a gain, the best other state, in which the share of Yb–Yb pairs that are opposed is all at 4.93 Å and all at 5.73 Å, lies within 0.1 meV per Yb of it."]}}